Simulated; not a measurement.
{"series": "Ions by the loss of X from Sb(O)X, in the gas", "what_changes": "the ligand X", "about": "These values are gathered from the members' own records, and the series may have further members that aren't given here. A pair of members is compared in the methods that have both. The methods disagree on it if two put it in opposite orders, each by more than any stated margin, and it's otherwise too close to tell if one is within that margin. Signs are counted likewise. A percentage is null where the mean size is within the margin. Agreement between methods doesn't show that they're right.", "quantities": [{"quantity": "the threshold at 0 K of dissociative attachment, with the electron on what is lost, in eV", "methods_and_checks": ["A threshold is the least energy that an electron has to bring for the parts at rest, with no barrier or resonance calculated, and a negative one means that the step gives out energy. Single points in PySCF, in a triple-zeta basis with diffuse functions (quadruple zeta for CCSD(T)), on ωB97X-D3(BJ) structures, with a shared spin–orbit shift and, unless the value is vertical, zero-point energy. A member may never have been made. Each ion has the lowest form that any start reached. Other isomers weren't searched for, and may lie lower. Thresholds of attachment aren't checked against measurements."], "members": [{"member": "e⁻ + SbOF → SbO + F⁻ (X = F)", "ωB97M-V": 1.32, "PBE0-D3(BJ)": 1.34, "r²SCAN-D4": 1.41, "B2GP-PLYP-D3(BJ)": 1.26, "CCSD(T)": 1.36}, {"member": "e⁻ + SbOCl → SbO + Cl⁻ (X = Cl)", "ωB97M-V": -0.19, "PBE0-D3(BJ)": -0.08, "r²SCAN-D4": -0.08, "B2GP-PLYP-D3(BJ)": -0.17, "CCSD(T)": -0.15}, {"member": "e⁻ + SbOBr → SbO + Br⁻ (X = Br)", "ωB97M-V": -0.47, "PBE0-D3(BJ)": -0.34, "r²SCAN-D4": -0.35, "B2GP-PLYP-D3(BJ)": -0.41, "CCSD(T)": -0.45}, {"member": "e⁻ + SbO(OH) → SbO + OH⁻ (X = OH, hydroxo)", "ωB97M-V": 1.96, "PBE0-D3(BJ)": 2.01, "r²SCAN-D4": 2.02, "B2GP-PLYP-D3(BJ)": 1.88, "CCSD(T)": 1.91}], "agreement": {"margin": 0.05, "all methods": {"on_each_member's_sign": {"agree": 4, "disagree": 0}, "on_each_pair's_order": {"agree": 6, "disagree": 0}}, "PBE0-D3(BJ) against ωB97M-V": {"on_each_member's_sign": {"agree": 4, "disagree": 0}, "on_each_pair's_order": {"agree": 6, "disagree": 0}, "mean_difference": 0.0775, "mean_absolute_difference_as_percent_of_the_mean_size": 7.9, "mean_absolute_difference_in_changes_between_members_as_percent_of_their_mean_size": 4.4}, "r²SCAN-D4 against ωB97M-V": {"on_each_member's_sign": {"agree": 4, "disagree": 0}, "on_each_pair's_order": {"agree": 6, "disagree": 0}, "mean_difference": 0.095, "mean_absolute_difference_as_percent_of_the_mean_size": 9.6, "mean_absolute_difference_in_changes_between_members_as_percent_of_their_mean_size": 2.3}, "B2GP-PLYP-D3(BJ) against ωB97M-V": {"on_each_member's_sign": {"agree": 4, "disagree": 0}, "on_each_pair's_order": {"agree": 6, "disagree": 0}, "mean_difference": -0.015, "mean_absolute_difference_as_percent_of_the_mean_size": 5.6, "mean_absolute_difference_in_changes_between_members_as_percent_of_their_mean_size": 5.7}, "CCSD(T) against ωB97M-V": {"on_each_member's_sign": {"agree": 4, "disagree": 0}, "on_each_pair's_order": {"agree": 6, "disagree": 0}, "mean_difference": 0.0125, "mean_absolute_difference_as_percent_of_the_mean_size": 3.8, "mean_absolute_difference_in_changes_between_members_as_percent_of_their_mean_size": 3.3}}}, {"quantity": "the threshold at 0 K of dissociative ionisation, in eV", "methods_and_checks": ["A threshold is the least energy that an electron has to bring for the parts at rest, with no barrier or resonance calculated, and a negative one means that the step gives out energy. Single points in PySCF, in a triple-zeta basis with diffuse functions (quadruple zeta for CCSD(T)), on ωB97X-D3(BJ) structures, with a shared spin–orbit shift and, unless the value is vertical, zero-point energy. A member may never have been made. Each ion has the lowest form that any start reached. Other isomers weren't searched for, and may lie lower. The check that follows covers only the members that are marked as within it. On 16 measured thresholds of dissociative ionisation (of halomethanes, three hydrides and three carbonyls), ωB97M-V is off by a mean of 0.25 eV (2.1%), which passes the limit of 3% that was set beforehand, as do its trends."], "members": [{"member": "e⁻ + SbOF → SbO⁺ + F + 2 e⁻ (X = F)", "ωB97M-V": 12.79, "PBE0-D3(BJ)": 12.75, "r²SCAN-D4": 12.91, "B2GP-PLYP-D3(BJ)": 12.58, "CCSD(T)": 12.69}, {"member": "e⁻ + SbOCl → SbO⁺ + Cl + 2 e⁻ (X = Cl)", "ωB97M-V": 11.53, "PBE0-D3(BJ)": 11.63, "r²SCAN-D4": 11.7, "B2GP-PLYP-D3(BJ)": 11.31, "CCSD(T)": 11.36}, {"member": "e⁻ + SbOBr → SbO⁺ + Br + 2 e⁻ (X = Br)", "ωB97M-V": 10.89, "PBE0-D3(BJ)": 11.11, "r²SCAN-D4": 11.19, "B2GP-PLYP-D3(BJ)": 10.8, "CCSD(T)": 10.79}, {"member": "e⁻ + SbO(OH) → SbO⁺ + OH + 2 e⁻ (X = OH, hydroxo)", "ωB97M-V": 11.79, "PBE0-D3(BJ)": 11.78, "r²SCAN-D4": 11.84, "B2GP-PLYP-D3(BJ)": 11.59, "CCSD(T)": 11.68}], "agreement": {"margin": 0.05, "all methods": {"on_each_member's_sign": {"agree": 4, "disagree": 0}, "on_each_pair's_order": {"agree": 6, "disagree": 0}}, "PBE0-D3(BJ) against ωB97M-V": {"on_each_member's_sign": {"agree": 4, "disagree": 0}, "on_each_pair's_order": {"agree": 6, "disagree": 0}, "mean_difference": 0.0675, "mean_absolute_difference_as_percent_of_the_mean_size": 0.8, "mean_absolute_difference_in_changes_between_members_as_percent_of_their_mean_size": 14.9}, "r²SCAN-D4 against ωB97M-V": {"on_each_member's_sign": {"agree": 4, "disagree": 0}, "on_each_pair's_order": {"agree": 6, "disagree": 0}, "mean_difference": 0.16, "mean_absolute_difference_as_percent_of_the_mean_size": 1.4, "mean_absolute_difference_in_changes_between_members_as_percent_of_their_mean_size": 13.4}, "B2GP-PLYP-D3(BJ) against ωB97M-V": {"on_each_member's_sign": {"agree": 4, "disagree": 0}, "on_each_pair's_order": {"agree": 6, "disagree": 0}, "mean_difference": -0.18, "mean_absolute_difference_as_percent_of_the_mean_size": 1.5, "mean_absolute_difference_in_changes_between_members_as_percent_of_their_mean_size": 6.7}, "CCSD(T) against ωB97M-V": {"on_each_member's_sign": {"agree": 4, "disagree": 0}, "on_each_pair's_order": {"agree": 6, "disagree": 0}, "mean_difference": -0.12, "mean_absolute_difference_as_percent_of_the_mean_size": 1.0, "mean_absolute_difference_in_changes_between_members_as_percent_of_their_mean_size": 3.7}}}, {"quantity": "the threshold at 0 K of dissociative attachment, with the electron on what remains, in eV", "methods_and_checks": ["A threshold is the least energy that an electron has to bring for the parts at rest, with no barrier or resonance calculated, and a negative one means that the step gives out energy. Single points in PySCF, in a triple-zeta basis with diffuse functions (quadruple zeta for CCSD(T)), on ωB97X-D3(BJ) structures, with a shared spin–orbit shift and, unless the value is vertical, zero-point energy. A member may never have been made. Each ion has the lowest form that any start reached. Other isomers weren't searched for, and may lie lower. Thresholds of attachment aren't checked against measurements."], "members": [{"member": "e⁻ + SbOF → SbO⁻ + F (X = F)", "ωB97M-V": 3.14, "PBE0-D3(BJ)": 2.95, "r²SCAN-D4": 3.05, "B2GP-PLYP-D3(BJ)": 3.2, "CCSD(T)": 3.24}, {"member": "e⁻ + SbOCl → SbO⁻ + Cl (X = Cl)", "ωB97M-V": 1.88, "PBE0-D3(BJ)": 1.83, "r²SCAN-D4": 1.84, "B2GP-PLYP-D3(BJ)": 1.93, "CCSD(T)": 1.91}, {"member": "e⁻ + SbOBr → SbO⁻ + Br (X = Br)", "ωB97M-V": 1.23, "PBE0-D3(BJ)": 1.31, "r²SCAN-D4": 1.33, "B2GP-PLYP-D3(BJ)": 1.41, "CCSD(T)": 1.35}, {"member": "e⁻ + SbO(OH) → SbO⁻ + OH (X = OH, hydroxo)", "ωB97M-V": 2.14, "PBE0-D3(BJ)": 1.98, "r²SCAN-D4": 1.99, "B2GP-PLYP-D3(BJ)": 2.2, "CCSD(T)": 2.23}], "agreement": {"margin": 0.05, "all methods": {"on_each_member's_sign": {"agree": 4, "disagree": 0}, "on_each_pair's_order": {"agree": 6, "disagree": 0}}, "PBE0-D3(BJ) against ωB97M-V": {"on_each_member's_sign": {"agree": 4, "disagree": 0}, "on_each_pair's_order": {"agree": 6, "disagree": 0}, "mean_difference": -0.08, "mean_absolute_difference_as_percent_of_the_mean_size": 5.7, "mean_absolute_difference_in_changes_between_members_as_percent_of_their_mean_size": 15.4}, "r²SCAN-D4 against ωB97M-V": {"on_each_member's_sign": {"agree": 4, "disagree": 0}, "on_each_pair's_order": {"agree": 6, "disagree": 0}, "mean_difference": -0.045, "mean_absolute_difference_as_percent_of_the_mean_size": 4.5, "mean_absolute_difference_in_changes_between_members_as_percent_of_their_mean_size": 13.4}, "B2GP-PLYP-D3(BJ) against ωB97M-V": {"on_each_member's_sign": {"agree": 4, "disagree": 0}, "on_each_pair's_order": {"agree": 6, "disagree": 0}, "mean_difference": 0.0875, "mean_absolute_difference_as_percent_of_the_mean_size": 4.2, "mean_absolute_difference_in_changes_between_members_as_percent_of_their_mean_size": 6.5}, "CCSD(T) against ωB97M-V": {"on_each_member's_sign": {"agree": 4, "disagree": 0}, "on_each_pair's_order": {"agree": 6, "disagree": 0}, "mean_difference": 0.085, "mean_absolute_difference_as_percent_of_the_mean_size": 4.1, "mean_absolute_difference_in_changes_between_members_as_percent_of_their_mean_size": 4.7}}}]}